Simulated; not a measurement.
{"formula": "SrY2O4", "space_group": "Cmcm", "property": "dielectric response", "method": {"name": "r²SCAN perturbation theory, at 0 K", "program": "dft", "known_error": "In our tests against measurements, in r²SCAN, electronic permittivities of main-group and closed-shell compounds were typically 4% too high (65 crystals), and static ones under 20 were 4% off (85, mostly measured at room temperature)."}, "notes": ["The indices and the reflectance, at normal incidence, hold well below the gap and above the vibrations, and the polarisability is by Clausius and Mossotti's relation. A single permittivity is a mean over directions, and the single index and the reflectance follow from the mean electronic permittivity. The principal indices are listed lowest first, and the birefringence is their spread.", "Tensors have x along a and y in the plane of a and b, and a Born tensor is that of the atom at its site's listed position, with a row for each direction of the field. An element's sites are numbered in the structure's order.", "The listed frequencies are harmonic, at Γ and transverse, with each degenerate set given once. Stability away from Γ wasn't calculated.", "The remaining notes are on the crystal's structure and ground state.", "The gap in r²SCAN is typically 20 to 30% too narrow, by our tests."], "structure": {"cell": {"a": 3.363, "b": 11.15, "c": 11.096}, "sites": [["Sr", "4c", 0, 0.1128, 0.25], ["Y", "8f", 0, 0.3669, 0.0727], ["O", "4a", 0, 0, 0], ["O", "4c", 0, 0.4545, 0.25], ["O", "8f", 0, 0.2645, 0.6087]], "relaxed_in": "r²SCAN", "starting_structure": "a calculated one from the Alexandria database"}, "values": {"static_permittivity": 18.0, "electronic_permittivity": 3.82, "ionic_permittivity": 14.2, "refractive_index": 1.96, "principal_refractive_indices": [1.913, 1.966, 1.986], "birefringence": 0.072, "reflectance_below_the_gap": 0.104, "electronic_polarisability_Å3_per_formula_unit": 12.0, "static_permittivity_tensor": [[19.2, 0, 0], [0, 16.2, 0], [0, 0, 18.7]], "electronic_permittivity_tensor": [[3.94, 0, 0], [0, 3.87, 0], [0, 0, 3.66]], "born_charges_e": [{"site": "Sr", "mean": 2.48, "tensor": [[2.51, 0, 0], [0, 2.61, 0], [0, 0, 2.33]]}, {"site": "Y", "mean": 3.72, "tensor": [[3.91, 0, 0], [0, 3.71, 0.33], [0, 0.41, 3.55]]}, {"site": "O1", "mean": -2.5, "tensor": [[-2.95, 0, 0], [0, -2.66, 0.54], [0, 0.47, -1.89]]}, {"site": "O2", "mean": -2.52, "tensor": [[-1.92, 0, 0], [0, -2.41, 0], [0, 0, -3.22]]}, {"site": "O3", "mean": -2.46, "tensor": [[-2.73, 0, 0], [0, -2.48, 0.01], [0, 0.03, -2.16]]}], "infrared_active_frequencies_cm-1": [68, 102, 139, 154, 175, 252, 254, 273, 295, 298, 316, 327, 356, 388, 431, 503, 540, 556], "permittivity_that_each_adds": [1.71, 0.07, 0.98, 0.31, 0.36, 4.63, 0.13, 0.94, 0.27, 2.46, 1.29, 0.63, 0.12, 0.03, 0.22, 0.0, 0.0, 0.04], "other_optical_frequencies_cm-1": [53, 90, 116, 118, 127, 137, 173, 224, 261, 265, 277, 279, 353, 361, 363, 367, 367, 392, 410, 477, 601], "highest_polar_longitudinal_frequency_cm-1": 615}, "measured": ["Measured on SrY2O4 (Pnma): static permittivity 15.4 (polycrystal, microwave measurement at 11 GHz)."], "ground_state": {"method": "r²SCAN", "program": "dft", "energy_above_hull_meV_per_atom": 32, "magnetic_order": "none"}, "notes_on_the_results": {"notes": ["Of the 14.2 that the ions add to the mean permittivity, 4.63 comes from the vibration at 252 cm⁻¹ (kinetic energy 82% O and 11% Y), 2.46 from that at 298 cm⁻¹ (88% O) and 1.71 from that at 68 cm⁻¹ (51% Y, 31% O and 18% Sr). The polar vibrations' mean frequency, weighted by what each adds and taken over inverse squares, is 155 cm⁻¹.", "The lowest optical vibration's kinetic energy is 85% Y and 15% O, and the highest one's 93% O.", "The structure's symmetry forbids piezoelectricity.", "The remaining notes are on the crystal's structure and ground state.", "The crystal lies 32 meV per atom above another structure of this formula, a measured one (COD 2002282) in space group Pnma."]}, "run_times": {"this_property": ["r²SCAN DFPT Γ-point phonons, permittivity and Born charges with their ground state (14 atoms, 48 k-points, further k-points of its own for the field's response): 28 s on 16 vCPUs (AMD EPYC)."]}}